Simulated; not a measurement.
{"formula": "SrNpBr6", "space_group": "C2/m", "property": "band gap", "method": {"name": "HSE06, without phonons or spin–orbit coupling", "program": "dft", "known_error": "We have no test on such magnets, and in our tests on four magnetic dioxides of actinides HSE06 missed the measured gap by 0.3 eV on average."}, "notes": ["The least direct gap is taken within one spin.", "Spin–orbit coupling, which is left out, splits a partly filled f shell, and may change this gap markedly.", "Coordinates of k are in the reciprocal axes of the conventional cell.", "The remaining notes are on the crystal's structure and ground state.", "A partly filled 5f shell has several states in r²SCAN, and a calculation can end in one that is up to 0.1 eV per atom above the lowest, with another gap and another ranking of the magnetic orders.", "The ground state's moments on neptunium are the spins alone, without the orbital moments that spin–orbit coupling brings. The real moments on neptunium, and their order, may be quite different, or they may vanish.", "r²SCAN puts the filled 5f levels of neptunium too high and the empty ones too low, so the real gap may be much wider than r²SCAN's, as it was by 1.5 to 2 eV in our tests of three dioxides.", "r²SCAN+rVV10 can choose the wrong magnetic order, or give one to a crystal that really has none."], "caution": "The crystal's structure or ground state is in some doubt; see the notes after the results.", "values": {"band_gap_eV": 2.9, "gap_type": "indirect", "valence_top_at": "zone-boundary point k = (0, 1, 0.5)", "conduction_bottom_at": "zone-boundary point k = (0, 0, 0.5)", "least_direct_gap_eV": 2.96, "least_direct_gap_at": "zone-boundary point k = (0, 1, 0.5)", "band_gap_with_spin_orbit_eV": null}, "structure": {"cell": {"a": 7.274, "b": 11.57, "c": 7.13, "beta": 106.11}, "sites": [["Sr", "2a", 0, 0, 0], ["Np", "2d", 0, 0.5, 0.5], ["Br", "4i", 0.2415, 0, 0.7173], ["Br", "8j", 0.2147, 0.3327, 0.7424]], "relaxed_in": "r²SCAN+rVV10", "starting_structure": "a calculated one from the Alexandria database"}, "ground_state": {"method": "r²SCAN+rVV10", "program": "dft", "energy_above_hull_meV_per_atom": 17, "band_gap_eV": 1.5, "band_gap_with_spin_orbit_eV": 1.47, "magnetic_order": "ferromagnetic", "kind_of_order_is_decided_in_this_method": false}, "notes_on_the_results": {"notes": ["Both edges belong to the majority spin.", "HSE06 with spin–orbit coupling isn't set up here for magnets. The change that the coupling makes in r²SCAN+rVV10 would leave a gap of 2.87 eV, but what it does to this partly filled shell there needn't hold in HSE06.", "The remaining notes are on the crystal's structure and ground state.", "The magnetic order is undecided, since the lowest states are too close to rank with confidence.", "The gap depends on the order: in r²SCAN+rVV10 and on the same k-points, another state, with opposed spins and no net moment, has a gap that is 0.12 eV wider."]}, "run_times": {"this_property": ["HSE06 single point with band energies, 2 runs (8 atoms, 3×3×3 k-mesh, bands at 6 k-points, spin-polarised): 2.1 to 3.6 min each on 16 vCPUs (Intel Xeon).", "PBEsol+U single point, 2 runs (8 atoms, 8 k-points, spin-polarised): 15 to 83 s each on 4 vCPUs (Intel Xeon).", "PBEsol+U search for the lowest filling of the orbitals (8 atoms, 8 k-points, spin-polarised, light settings): 1.8 min on 4 vCPUs (Intel Xeon).", "Together these used 1.8 vCPU-hours."]}}